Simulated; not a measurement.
{"formula": "Pb0.486Ba0.514Se", "space_group": "Fm-3m", "property": "random alloy", "of": {"alloy": "Pb1-xBaxSe", "x": 0.514}, "method": {"name": "r²SCAN+rVV10 on a special quasirandom cell of 70 atoms, at 0 K and without the entropy of mixing; the gap is HSE06's without spin–orbit coupling, self-consistent on one k-point, plus what a dense mesh adds in the end members, and with degenerate band edges averaged", "program": "The DFT code, and icet 4.0 for the arrangement", "known_error": "In our tests on seven alloys with a gap and no moments, whose interaction parameters were between 0 and 0.25 eV, those lay 0.03 eV from measured or fitted values on average, usually above."}, "notes": ["The distances are means over each shared site's 6 nearest atoms.", "The formation energy is relative to fcc Pb, bcc Ba and trigonal Se."], "values": {"band_gap_eV": null, "end_members_gaps_in_this_structure_eV": {"PbSe": 0.72, "BaSe": 2.81}, "mixing_energy_meV_per_atom": 18.3, "interaction_parameter_eV_per_shared_site": 0.147, "formation_energy_eV_per_atom": -1.538, "density_g_per_cm3": 6.37, "volume_Å3_per_atom": 32.61, "volume_above_vegards_law_percent": 0.4, "mean_nearest_neighbour_distances_Å": {"Pb–Se": 3.15, "Ba–Se": 3.25}}, "structure": {"cell": {"a": 6.389}, "sites": [[{"Pb": 0.486, "Ba": 0.514}, "4a", 0, 0, 0], ["Se", "4b", 0.5, 0.5, 0.5]], "relaxed_in": "r²SCAN+rVV10", "starting_structure": "one between the relaxed PbSe and BaSe, both begun in the structure of PbSe, which is a measured one from the Crystallography Open Database"}, "ground_state": {"method": "r²SCAN+rVV10", "program": "dft", "energy_above_hull_meV_per_atom": 18}, "notes_on_the_results": {"notes": ["Its gap in HSE06 has no value. Taken as they stand, this cell's levels give 2.54 eV, but that is 0.7 eV above the line between the end members' gaps, and so small a cell probably lacks the clusters that would narrow it.", "The structure is the supercell's average, in PbSe's symmetry, and the atoms lie up to 0.22 Å from its sites. A learned potential took the relaxation's first steps, and DFT finished it."]}, "run_times": {"this_property": ["r²SCAN+rVV10 single point, 3 runs (2 atoms): from 3 s (6×6×6 k-mesh, spin-polarised) to 3 s (6×6×6 k-mesh) on 4 vCPUs (AMD EPYC 9R45), summing to 9 s.", "r²SCAN+rVV10 relaxation (2 atoms, 7×7×7 k-mesh, 4 steps): 10 s on 4 vCPUs (AMD EPYC 7R43).", "r²SCAN+rVV10 single point with band energies, 2 runs (2 atoms, 7×7×7 k-mesh): 3 s (bands at 73 k-points) and 3 s (bands at 3 k-points) on 4 vCPUs (Intel Xeon 6975P-C).", "r²SCAN+rVV10+SOC single point with band energies (2 atoms, 6×6×6 k-mesh, bands at 6 k-points): 4 s on 4 vCPUs (AMD EPYC 9R45).", "r²SCAN+rVV10+SOC single point with density of states (2 atoms, 13×13×13 k-mesh): 9 s on 4 vCPUs (AMD EPYC).", "The learned potential PET-MAD, first guess at the structure, which DFT may not use (2 atoms): 12 s on 4 vCPUs (Intel Xeon).", "r²SCAN+rVV10 single point, 4 runs (2 atoms): from 5 s (5×5×5 k-mesh, spin-polarised) to 8 s (280 k-points) on 4 vCPUs (AMD EPYC), summing to 25 s.", "r²SCAN+rVV10 relaxation, 4 runs (2 atoms): from 5 s (5×5×5 k-mesh, 2 steps) to 7 s (4×4×4 k-mesh, 6 steps) on 4 vCPUs (AMD EPYC), summing to 24 s.", "r²SCAN+rVV10 relaxation (70 atoms, 2×2×2 k-mesh, 6 steps): 1.9 min on 16 vCPUs (AMD EPYC).", "r²SCAN+rVV10 single point with band energies, 5 runs (2 atoms): from 5 s (5×5×5 k-mesh, bands at 47 k-points) to 5 s (35 k-points, bands at 3 k-points) on 4 vCPUs (AMD EPYC), summing to 25 s.", "r²SCAN+rVV10 single point with band energies (70 atoms, 1 k-point, bands at 7 k-points): 36 s on 16 vCPUs (AMD EPYC).", "The learned potential PET-MAD, relaxations of the shaken end members, with the choice of their supercell (70 atoms): 36 s on 4 vCPUs (AMD EPYC).", "HSE06 single point with band energies (2 atoms, 6×6×6 k-mesh, bands at 3 k-points): 10 s on 16 vCPUs (AMD EPYC).", "HSE06 single point with band energies, 3 runs (2 atoms, bands at 3 k-points): from 6 s (5×5×5 k-mesh) to 7 s (35 k-points) on 16 vCPUs, summing to 19 s.", "icet and the learned potential PET-MAD, search for a special quasirandom structure, and its relaxation to start DFT from (70 atoms): 44 s on 4 vCPUs (AMD EPYC).", "r²SCAN+rVV10+SOC single point with band energies, 2 runs (2 atoms, 35 k-points, bands at 3 k-points): 7 s each on 4 vCPUs (AMD EPYC).", "r²SCAN+rVV10+SOC single point with band energies (70 atoms, 1 k-point, bands at 1 k-point): 75 s on 16 vCPUs (AMD EPYC).", "HSE06 single point with unfolded bands (70 atoms, 1 k-point, bands at 2 k-points): 15 min on 32 vCPUs (AMD EPYC).", "Together these used 9.5 vCPU-hours.", "Of these, the runs added for a random alloy's supercell (methods run: r²SCAN+rVV10, a learned potential, HSE06, r²SCAN+rVV10+SOC) used 9.4 vCPU-hours.", "A calculation may also rest on runs that weren't added for it.", "Its runs, timed or not, include those on its pure end members."]}}